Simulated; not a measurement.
{"formula": "Cd2Si2AsP3", "space_group": "C2", "property": "point defect", "of": {"defect": "P on Si's site"}, "method": {"name": "r²SCAN supercell at one k-point, searched from several starting structures in PBEsol, corrected for its size, and set against HSE06's band edges", "program": "VASP 6.6.1, with our DFT code for the band edges and the permittivity, and pydefect 0.10.1 for the correction", "known_error": "This sort of defect wasn't checked systematically, but donors' levels deeper than 0.1 eV were 0.4 eV from measured ones on average, and anion vacancies' 0.6 eV; formation energies were 0.5 eV off for Schottky and Frenkel pairs, nearly all in halides, and a like calculation of neutral oxygen vacancies was 0.8 eV off."}, "notes": ["Charges from +1 to −3 were calculated, in a supercell of 48 atoms whose images lie 10.5 Å apart. There, at one mean-value k-point, away from Γ, VASP relaxed 20 defect structures with PBEsol, and then, with r²SCAN, the best at each charge that the defect held. A relaxation stops, often at its first step in the second functional, once it is predicted to gain under 4 meV more in the first or 8 meV in the second, and that gain is counted. One that runs out of steps may have up to 50 meV left. The size correction (after Kumagai and Oba) uses a static permittivity of 12.1 to 12.8 by axis.", "Only the nearest neighbours are listed, so longer bonds may be left out.", "The remaining notes are on the crystal's structure and ground state.", "The gap in r²SCAN is typically 20 to 30% too narrow, by our tests."], "caution": "Some of these results are doubtful; see the notes after them.", "values": {"host_band_gap_eV": 1.91, "stable_charges": null, "transition_levels": [{"charges": "+1/0", "above_valence_band_eV": null, "below_conduction_band_eV": null}, {"charges": "0/-1", "above_valence_band_eV": null, "below_conduction_band_eV": null}], "formation_energy_with_fermi_level_at_valence_band_top_eV": {"+1": 0.13, "0": null, "-1": 3.4, "-2": 5.57, "-3": 8.02}, "formation_energy_with_fermi_level_in_mid_gap_eV": null, "growth_for_these_energies": {"favours_the_defect": "most", "chemical_potentials_from_elements_at_0_K_eV": {"P": -0.17, "Si": -0.37}, "in_equilibrium_with": ["elemental As", "solid CdSiAs₂ from the Materials Project", "solid CdSiP₂ from the Materials Project", "solid CdAs₂ from the Materials Project"]}, "opposite_growth": {"chemical_potentials_from_elements_at_0_K_eV": {"P": -0.56, "Si": 0.0}, "in_equilibrium_with": ["elemental Si", "solid CdSiAs₂ from the Materials Project", "solid CdSiP₂ from the Materials Project", "solid Cd₃As₂ from the Materials Project"], "adds_to_formation_energy_eV": 0.76}, "unpaired_electrons": {"+1": 0, "0": 1, "-1": 0}}, "structure": {"cell": {"a": 12.007, "b": 5.73, "c": 5.77, "beta": 118.15}, "sites": [["Cd", "4c", 0.1289, 0, 0.8713], ["Si", "4c", 0.1271, 0.4871, 0.3822], ["As", "2a", 0, 0.7016, 0], ["P", "2b", 0, 0.2861, 0.5], ["P", "4c", 0.2497, 0.2394, 0.2969]], "relaxed_in": "r²SCAN", "starting_structure": "a calculated one from the Open Quantum Materials Database"}, "ground_state": {"method": "r²SCAN", "program": "our DFT code", "energy_above_hull_meV_per_atom": 3, "magnetic_order": "none"}, "notes_on_the_results": {"notes": ["Aligned by the mean electrostatic potential, HSE06's valence-band top lies 0.27 eV below r²SCAN's, and its conduction-band bottom 0.10 eV above r²SCAN's, whose gap is 1.53 eV with the supercell's settings. Unless it is said below, a deep level stays put while those edges move, so its depth changes by that edge's shift.", "At a charge of +1, it has 3 P at 2.21 Å and 1 As at 2.34 Å, where Si had 3 P at 2.26 Å and 1 As at 2.35 Å. At a charge of −1, it has 2 P at 2.21 to 2.24 Å and 1 As at 2.31 Å, where Si had 3 P at 2.26 Å and 1 As at 2.35 Å (of which 1 P is now 3.45 Å away), and lies 1.3 Å off the site. At a charge of 0 the defect has the localised electron. 27% of its orbital is on one As, with 29% in all on two P nearby. The As's bond to Si, of 2.38 Å, shortens by 0.06 Å, and its 2 bonds to Cd, of 2.67 Å, shorten by 0.05 Å. Another bond of 2.34 Å, between one As and one P, lengthens by 0.18 Å.", "At a charge of −3 it or the atoms near it can rearrange, but the best such structure that was found misses being stable by 0.80 eV where it comes nearest: it has 3 P at 2.17 to 2.59 Å, where Si had 3 P at 2.26 Å and 1 As at 2.35 Å (of which 1 As is now 3.21 Å away), and lies 1.2 Å off the site.", "These energies put the crystal 3 meV per atom above its competing phases of other formulas, which is within the functional's error, so it is taken as level with them, which narrows the chemical potentials' range or fixes them.", "The following capture's numbers are only for information, and aren't settled, since the energy of one of its two charges isn't. At a charge of 0 the defect can capture a hole from the valence-band top, which frees 1.58 eV. The atoms then move, by 2.6 amu^½ Å in mass-weighted distance, and give 0.27 eV to phonons, so the emission peaks at 1.31 eV. Of that relaxation, 0.03 eV is the correction for the cell's size, mostly for the ions' polarisation beyond it. The motion and its forces are only those within the cell. By the forces that set off that motion, the phonons' mean energy is 31 meV, and so the Huang–Rhys factor is 8.6. That makes the band 0.21 eV wide at half its height in the cold, and 0.29 eV at 300 K. The two states' parabolas cross 1.6 eV up, which is the classical barrier to capture without light. Any error in HSE06's gap passes into these energies.", "At a charge of 0 the electron is loosely trapped. In our tests such ones came out up to 1.1 eV deeper than in HSE06, so that charge's energy and levels aren't settled. That charge may be the lowest in mid-gap, so the energy there isn't settled.", "These numbers aren't settled, and are only for information. The charges that came out stable are +1, 0 and −1. With the Fermi level at the valence-band top, the formation energy came out at 1.70 eV at a charge of 0. A localised carrier's energy is from an orbital of the distorted cell without it, and moves with its band edge from r²SCAN to HSE06. Counted from the valence-band top, the runs put the level (+1/0) at 1.57 eV and the level (0/−1) at 1.69 eV. In mid-gap the formation energy came out at 1.08 eV."]}, "run_times": {"this_property": ["Our DFT code, r²SCAN single point (8 atoms, 60 k-points): 8 s on 4 vCPUs (AMD EPYC).", "Our DFT code, HSE06 single point with band energies (8 atoms, 60 k-points, bands at 5 k-points): 96 s on 16 vCPUs (AMD EPYC).", "Our DFT code, r²SCAN single point with band energies (8 atoms, 5×5×5 k-mesh, bands at 4 k-points): 11 s on 4 vCPUs (AMD EPYC).", "Our DFT code, r²SCAN DFPT Γ-point phonons, permittivity and Born charges with their ground state (8 atoms, 96 k-points, further k-points of its own for the field's response): 45 s on 16 vCPUs (AMD EPYC).", "pydefect, finite-size charge corrections, 24 runs: 1 to 3 s each on 4 vCPUs, summing to 48 s.", "Its runs, timed or not, include those on the perfect crystal, and any on an element, but not those behind its hull of competing phases."]}}